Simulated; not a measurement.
{"material": "amorphous Ta₄₀Zr₄₀Ge₂₀ oxide", "family": "optical oxide films and glasses", "design": {"base": "Zr", "second": "Ta", "second_percent": 40, "third": "Ge", "third_percent": 20, "fourth": null, "fourth_percent": 0}, "nominal_atomic_percent": {"Ge": 6.25, "O": 68.75, "Ta": 12.5, "Zr": 12.5}, "method": "One cell of this glass, which learned potentials quenched from the melt and DFT then relaxed. One cell's values scatter about the glass's. Springs kept the hot anions from pairing. So fast a quench leaves more disorder than a real glass has, and the composition may really crystallise or unmix. VASP then calculated the cells in r²SCAN+rVV10 at one k-point, without spin. A learned potential proposes how the ions follow a strain or a field, and directions in which it slides are pinned. That can leave one cell's modulus a fifth too high. The moduli are Voigt's averages, an upper bound. Neighbours are counted within 1.32 times the cation's usual distance to its three nearest anions, and their means are over the cations. The mean bond length averages each kind of bond's median. The formation energy is from the elements' crystals and molecules, with no correction. The electrons' responses are plain r²SCAN's. The spectrum is of independent electrons on a finer mesh, with the empty bands raised by HSE06's shift. Tauc's line is fitted where α is 30,000 to 200,000 per cm, and no gap is given where it ends well below the cells' lowest transitions. The index is at 633 nm, from ε∞ in a finite field, with that spectrum's dispersion.", "check_against_measurements": {"summary": "Against measurements on dense films and bulk glasses of oxides and oxynitrides, this method's mean error, and its root-mean-square error in a change, were: density 1% low and 5% (45 cases); Young's modulus 18% low and 21% (29 cases); index 1% high and 3% (34 cases); dielectric constant κ 3% low and 37% (76 cases); Tauc gap 13% low and 23% (31 cases, and 1 with no value). Over amorphous materials of all sorts, they were 1% high and 2% for 50 bond lengths, and 1% high and 13% for 53 coordination numbers. No formation energy or thermal conductivity was compared.", "properties": {"density": {"bar": "met", "least_change_taken_as_resolved": "12%"}, "Young's modulus": {"bar": "missed, with an error in a change of 21% (23% among films), against a bar of 11% and 64% for predicting no change", "least_change_taken_as_resolved": "26%"}, "refractive index": {"bar": "missed, with an error in a change of 4.1% among films, against a bar of 3.5% and 19% for predicting no change", "least_change_taken_as_resolved": "7%"}, "dielectric constant κ": {"bar": "missed, with an error in a change of 37% (45% among films), against a bar of 15% and 90% for predicting no change", "least_change_taken_as_resolved": "57%"}, "Tauc gap": {"bar": "missed, with an error in a change of 23%, against a bar of 9% and 39% for predicting no change", "least_change_taken_as_resolved": "26%"}, "mean bond length": {"bar": "missed, with an error in a change of 2.7% among films, against a bar of 2% and 22% for predicting no change", "least_change_taken_as_resolved": "4%"}, "mean coordination number": {"bar": "missed, with an error in a change of 13% (15% among films), against a bar of 10% and 69% for predicting no change", "least_change_taken_as_resolved": "17%"}}}, "known_limit": "In the comparison with measurements, five of nine films with much La or Zr had a calculated κ of 1.6 to 1.8 times the measured one, though two of LaLuO₃ had a third too little. So a rise in κ that comes from adding either may not be real.", "atoms_in_the_cell": {"Ge": 6, "O": 66, "Ta": 12, "Zr": 12}, "density_g_per_cm3": 6.584, "youngs_modulus_gpa": 108.057, "mean_coordination": 6.0, "mean_bond_length_angstrom": 2.037, "formation_energy_ev_per_atom": -3.02, "bulk_modulus_gpa": 77.323, "shear_modulus_gpa": 42.64, "failures": [], "structure_from_the_learned_potential": {"cubic_cell_side_angstrom": 10.706, "positions_angstrom": {"Ge": [[2.736, 4.013, 4.801], [7.366, 1.715, 3.399], [9.676, 9.476, 9.986], [4.05, 7.401, 2.558], [6.235, 1.374, 0.437], [1.577, 4.646, 9.08]], "O": [[1.913, 0.255, 0.014], [2.133, 9.783, 8.043], [1.486, 5.291, 1.158], [1.668, 2.846, 5.598], [7.233, 6.367, 10.45], [4.484, 0.602, 9.555], [2.314, 7.499, 2.309], [2.719, 8.277, 10.424], [4.849, 8.445, 1.444], [6.869, 9.565, 5.099], [10.141, 2.875, 3.998], [5.523, 2.746, 10.327], [7.661, 6.99, 5.455], [5.339, 3.894, 8.135], [1.192, 0.27, 6.135], [2.883, 10.385, 2.165], [3.464, 0.272, 4.913], [0.106, 2.115, 1.418], [7.249, 0.772, 9.851], [2.26, 1.618, 8.16], [8.676, 7.184, 8.036], [3.172, 5.43, 5.692], [0.424, 9.064, 1.808], [5.972, 6.27, 8.351], [5.184, 0.493, 1.483], [1.578, 6.297, 9.658], [7.279, 9.318, 7.702], [4.611, 9.937, 7.157], [10.087, 2.154, 9.056], [4.435, 4.973, 10.494], [8.484, 0.866, 4.394], [3.003, 4.422, 8.019], [5.637, 9.002, 9.548], [6.804, 1.068, 7.043], [7.031, 6.256, 3.082], [10.66, 7.25, 4.291], [9.712, 10.085, 8.312], [0.339, 8.385, 9.921], [3.585, 7.144, 7.741], [8.3, 8.61, 2.984], [6.974, 4.258, 0.906], [2.262, 3.474, 10.235], [1.77, 1.624, 3.206], [0.085, 10.637, 3.616], [4.134, 2.996, 4.496], [9.882, 1.636, 6.551], [5.699, 4.906, 5.795], [7.954, 3.762, 9.134], [10.064, 6.792, 1.242], [7.686, 3.419, 6.231], [7.632, 1.649, 1.626], [4.284, 5.662, 2.373], [9.269, 5.074, 3.218], [3.763, 2.81, 1.764], [7.003, 3.371, 3.818], [0.825, 7.411, 7.242], [9.465, 5.153, 6.087], [9.569, 9.131, 5.484], [4.348, 1.889, 7.023], [9.541, 4.127, 0.793], [0.16, 4.483, 8.17], [2.0, 4.384, 3.272], [9.941, 0.16, 0.344], [8.206, 8.68, 10.366], [5.826, 1.194, 4.098], [4.885, 7.808, 4.062]], "Ta": [[3.299, 4.509, 1.271], [7.179, 7.746, 9.005], [6.787, 7.997, 4.127], [3.158, 0.369, 6.714], [1.106, 7.264, 0.801], [5.923, 10.553, 8.377], [1.037, 0.316, 1.641], [2.086, 7.956, 8.509], [0.513, 1.56, 4.723], [10.085, 8.795, 3.532], [4.484, 5.472, 7.171], [6.342, 4.648, 9.878]], "Zr": [[9.813, 7.143, 6.338], [0.453, 0.743, 8.014], [7.868, 4.979, 4.767], [8.235, 5.733, 1.522], [3.845, 2.66, 9.02], [8.267, 10.575, 6.174], [0.111, 4.013, 2.438], [3.845, 9.842, 0.335], [9.2, 2.245, 0.103], [3.927, 1.229, 3.159], [9.235, 3.497, 7.537], [5.834, 2.708, 5.788]]}}, "structure_relaxed_by_dft": {"cubic_cell_side_angstrom": 10.627, "positions_angstrom": {"Ge": [[2.526, 3.88, 4.831], [7.412, 1.73, 3.42], [9.602, 9.431, 9.861], [4.048, 7.321, 2.616], [6.288, 1.318, 0.461], [1.53, 4.606, 9.026]], "O": [[2.008, 0.348, 10.617], [2.037, 9.744, 7.993], [1.478, 5.307, 1.151], [1.227, 2.943, 5.54], [7.101, 6.36, 10.377], [4.46, 0.613, 9.569], [2.327, 7.483, 2.314], [2.72, 8.254, 10.375], [4.931, 8.364, 1.551], [6.832, 9.557, 5.048], [9.931, 2.824, 3.715], [5.579, 2.698, 10.255], [7.574, 6.991, 5.403], [5.279, 3.786, 7.978], [1.201, 0.302, 6.011], [2.907, 10.294, 2.158], [3.552, 0.042, 4.878], [0.202, 2.217, 1.341], [7.23, 0.718, 9.743], [2.31, 1.664, 7.964], [8.582, 7.212, 7.931], [3.046, 5.333, 5.646], [0.526, 9.059, 1.655], [5.93, 6.168, 8.284], [5.245, 0.46, 1.538], [1.647, 6.264, 9.602], [7.146, 9.28, 7.639], [4.502, 9.653, 7.179], [10.132, 2.241, 8.958], [4.368, 4.805, 10.371], [8.557, 0.898, 4.45], [2.959, 4.353, 7.98], [5.583, 8.994, 9.51], [6.902, 1.088, 6.982], [6.837, 6.238, 3.055], [0.026, 7.133, 4.239], [9.623, 10.024, 8.163], [0.312, 8.279, 9.793], [3.568, 7.086, 7.664], [8.197, 8.5, 2.876], [6.955, 4.281, 0.923], [2.182, 3.418, 10.19], [1.718, 1.498, 3.309], [10.594, 10.488, 3.431], [3.925, 2.788, 4.759], [9.775, 1.592, 6.512], [5.62, 4.873, 5.695], [7.923, 3.735, 9.057], [10.034, 6.924, 1.522], [7.617, 3.424, 6.195], [7.688, 1.65, 1.63], [4.25, 5.593, 2.319], [9.094, 5.12, 3.215], [3.753, 2.715, 1.805], [6.91, 3.363, 3.778], [0.855, 7.355, 7.161], [9.37, 5.122, 5.994], [9.511, 9.017, 5.312], [4.567, 1.529, 7.192], [9.499, 4.267, 0.734], [0.094, 4.647, 8.131], [2.009, 4.26, 3.196], [9.934, 0.231, 0.238], [8.165, 8.602, 10.308], [5.855, 1.195, 4.122], [4.777, 7.725, 4.17]], "Ta": [[3.243, 4.402, 1.295], [7.069, 7.724, 8.934], [6.686, 7.999, 4.085], [3.14, 0.242, 6.644], [1.163, 7.256, 0.789], [5.804, 10.593, 8.234], [1.094, 0.389, 1.609], [2.074, 7.894, 8.445], [0.186, 1.466, 4.634], [10.036, 8.579, 3.293], [4.399, 5.409, 7.072], [6.307, 4.605, 9.794]], "Zr": [[9.762, 7.093, 6.24], [0.507, 0.772, 7.939], [7.698, 4.985, 4.744], [8.105, 5.848, 1.535], [3.832, 2.629, 9.031], [8.295, 10.38, 6.24], [0.055, 4.156, 2.403], [3.93, 9.755, 0.364], [9.21, 2.343, 0.08], [3.912, 1.151, 3.212], [9.202, 3.508, 7.44], [5.806, 2.642, 5.822]]}}, "run_times": ["melt and quench on the learned potential PET-MAD-S 1.6, 6 runs (96 atoms): 7,185 to 11,052 s each on 4 vCPUs (AMD EPYC).", "r²SCAN+rVV10 relaxation in VASP, 6 runs (96 atoms): 787 to 2,056 s each on 16 vCPUs (AMD EPYC, Intel Xeon).", "r²SCAN response to a field in VASP, 4 runs (96 atoms): 1,198 to 2,795 s each on 16 vCPUs (AMD EPYC, Intel Xeon).", "r²SCAN+rVV10 force constants in VASP, 4 runs (96 atoms): 597 to 1,099 s each on 16 vCPUs (AMD EPYC, Intel Xeon).", "r²SCAN+rVV10 elastic constants in VASP, 6 runs (96 atoms): 1,312 to 2,563 s each on 16 vCPUs (AMD EPYC, Intel Xeon).", "HSE06 levels in VASP, 4 runs (96 atoms): 140 to 295 s each on 16 vCPUs (AMD EPYC).", "r²SCAN optical spectrum in VASP, 4 runs (96 atoms): 374 to 1,160 s each on 16 vCPUs (AMD EPYC, Intel Xeon)."]}